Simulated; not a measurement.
{"formula": "Pd(BF4)F", "space_group": "P4/n", "property": "refractive index and optical absorption", "method": {"name": "r²SCAN by independent particles, moved to HSE06's gap, without excitons, local fields, phonons or spin–orbit coupling", "program": "dft", "known_error": "We have no test on magnets, and in our tests on 54 other crystals with direct gaps over 1.2 eV, it missed the refractive index measured below the gap by 3% on average."}, "notes": ["The onsets share the error of HSE06's gap. In our one test on a magnet of a 4d or 5d metal HSE06's gap was about 2 eV wider than the measured one, and in 44 magnetic insulators of 3d metals it missed by 0.7 eV on average.", "The remaining notes are on the crystal's structure and ground state.", "r²SCAN can choose the wrong magnetic order, or give one to a crystal that really has none."], "caution": "Some of these results are doubtful; see the notes after them.", "values": {"refractive_index_at_long_wavelengths": 1.6, "electronic_permittivity": 2.55, "refractive_index_at_589_nm": 1.65, "refractive_index_at_589_nm_by_polarisation": {"across c": 1.5, "along c": 1.91}, "birefringence_at_long_wavelengths": 0.32, "birefringence_at_589_nm": 0.412, "abbe_number": 14, "onset_of_direct_absorption_at_1_per_μm_eV": 3.36, "onset_above_band_gap_eV": 0.01, "onset_of_direct_absorption_at_10_per_μm_eV": 4.1, "direct_absorption_at_589_nm_per_μm": 0, "efficiency_of_an_ideal_solar_cell_0.5_μm_thick_by_direct_absorption_percent": 1.3}, "structure": {"origin_choice": 2, "cell": {"a": 6.504, "c": 4.145}, "sites": [["Pd", "2c", 0.25, 0.25, 0.183], ["B", "2a", 0.25, 0.75, 0], ["F", "2c", 0.25, 0.25, 0.6833], ["F", "8g", 0.0876, 0.6827, 0.8041]], "relaxed_in": "r²SCAN", "starting_structure": "a calculated one, made by putting other elements into a structure from the Materials Project or the Crystallography Open Database and relaxing it with the learned potential PET-OMat"}, "ground_state": {"method": "r²SCAN", "program": "dft", "energy_above_hull_meV_per_atom": 0, "magnetic_order": "antiferromagnetic"}, "notes_on_the_results": {"notes": ["Every transition is moved up by 1.83 eV, which makes the least direct gap 3.35 eV, as in HSE06. That is also its band gap.", "The transition across r²SCAN's least direct gap is forbidden or nearly so: its Kane energy 2|p|²/m is under 0.01 eV. The first transition at that point whose mean Kane energy is 1 eV or more lies 0.78 eV higher.", "Some polarisation reaches 1 per μm at 3.35 eV, and at 4.14 eV all of them do, a spread of 0.78 eV. By axis, it is first reached at 3.35 eV across c and 4.07 eV along c. In between, the strongest absorption falls back to 0.96 per μm, at 3.93 eV.", "Up to 10 eV, the mean ε₂, smoothed, has peaks of 6.4 at 4.2 eV, 0.81 at 6.9 eV and 1.6 at 7.8 eV.", "The shift exceeds the gap that it corrects, so the strength of the absorption near the edge is uncertain. Where that absorption is strong, the index is uncertain too, even at long wavelengths. In a magnet one shift for all transitions is crude, and those within an ion's own shell, which colour many such crystals, are missing.", "The remaining notes are on the crystal's structure and ground state.", "Without a U, the gap in r²SCAN of a compound with moments on an open d shell can be several times too narrow."]}, "run_times": {"this_property": ["HSE06 single point with band energies (28 atoms, 3×3×3 k-mesh, bands at 7 k-points, spin-polarised): 93 s on 16 vCPUs (AMD EPYC).", "r²SCAN single point with independent-particle optics, 2 runs (28 atoms, 108 k-points, spin-polarised): 43 s (1 k-point for the optics, 59 empty bands) and 25 min (98 empty bands) on 16 vCPUs (AMD EPYC).", "Together these used 7.2 vCPU-hours."]}}